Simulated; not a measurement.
{"formula": "GaAlN2", "space_group": "P-4m2", "property": "pair of antisites", "of": {"defect": "Al and Ga on each other's sites", "charge": 0}, "method": {"name": "r²SCAN supercell, relaxed in a fixed cell", "program": "dft", "known_error": "It wasn't checked against measurement; in our tests larger cells changed it by up to 0.52 eV, and may change it by more where the two atoms aren't neighbours or leave their sites."}, "notes": ["Two nearby atoms of unlike elements, from among Al and Ga, were exchanged in a supercell of 88 atoms that repeats every 10.4 Å, and all atoms were relaxed in the fixed cell.", "Only the neutral defect was calculated, though in a crystal with a gap a charged one may cost less.", "The remaining notes are on the crystal's structure and ground state.", "The gap in r²SCAN is typically 20 to 30% too narrow, by our tests."], "caution": "The crystal's structure or ground state is in some doubt; see the notes after the results.", "values": {"energy_to_exchange_two_nearby_atoms_eV": 0.0}, "structure": {"cell": {"a": 3.139, "c": 4.423}, "sites": [["Ga", "1a", 0, 0, 0], ["Al", "1c", 0.5, 0.5, 0.5], ["N", "2g", 0, 0.5, 0.2609]], "relaxed_in": "r²SCAN", "starting_structure": "a calculated one from the Open Quantum Materials Database"}, "ground_state": {"method": "r²SCAN", "program": "dft", "energy_above_hull_meV_per_atom": 16, "magnetic_order": "none"}, "notes_on_the_results": {"notes": ["The pair is Al–Ga (3.13 Å), whose exchange takes 0.00 eV.", "The mean distance to the atoms that were nearest to each site goes from 1.89 to 1.95 Å with Ga on Al's site (4 N) and from 1.95 to 1.89 Å with Al on Ga's site (4 N).", "The crystal's gap in r²SCAN is 3.37 eV, and the swap leaves no level deep in it, and no free electrons or holes.", "A learned potential (PET-OMat) gave DFT its first guess, and found no other low minimum by pushing the atoms around this pair, leaving aside any in which it goes back.", "The remaining notes are on the crystal's structure and ground state.", "Another structure of this formula, one from the Materials Project in space group P3m1, lies 8 meV per atom below the crystal."]}, "run_times": {"this_property": ["The learned potential PET-OMat, relaxations of a supercell with an antisite pair (88 atoms, 1 defect position): 25 s on 16 vCPUs (Intel Xeon).", "r²SCAN relaxation in a fixed cell, 2 runs (88 atoms, 8 k-points, 4 steps): 30 to 32 s each on 16 vCPUs (AMD EPYC).", "r²SCAN single point, 3 runs (88 atoms): from 38 s (8 k-points, spin-polarised) to 63 s (3×3×3 k-mesh) on 16 vCPUs (AMD EPYC), summing to 2.4 min.", "r²SCAN single point, 2 runs (4 atoms): 9 s (176 k-points) and 14 s (594 k-points) on 4 vCPUs (AMD EPYC).", "Together these used 63 vCPU-minutes.", "Its runs, timed or not, include those on the perfect crystal."]}}